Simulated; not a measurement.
{"step": "SiCl4* → SiCl3* + Cl*", "covered_by": "(Cp)*, 6 in the cell, or 3.6 a nm²", "abbreviations": {"Cp": "cyclopentadienyl, C5H5"}, "face": "tetragonal MoSi₂(112)", "about": "Part of a network of reactions for the thermal atomic layer deposition of MoSi2 on itself. The slab was cut from the crystal at rev-vdW-DF2's lattice (a = 3.215, c = 7.867 Å), and is 8.3 Å thick, with its lowest 57% of atoms held and Si outermost. In rev-vdW-DF2 it had the lowest surface energy of 19 endings of 9 low-index faces that aren't polar, each in its smallest cell, at chemical potentials midway between those of the film's equilibria with its two neighbouring solids. In rev-vdW-DF2's tests of this slab with Cl, CO and an adatom, a finer k-mesh than the energies' moved an energy of adsorption by up to 0.02 eV (1.8%), a wider cell (where the site was the same) by 0.03 eV (2.3%), and more held layers by 0.09 eV (7.4%), where the percentages are of those energies' mean size. Its outer atoms shift off their symmetric places, in patterns that lie within 0.02 eV a cell of one another. The film is taken to be this form of the crystal, though it may grow in another, or be amorphous.", "method": "Plane-wave PAW DFT in our DFT code. rev-vdW-DF2 made the structures and vibrations, from starts that learned potentials proposed, and r²SCAN+rVV10, optB88-vdW and RPBE are single points on those structures. optB88-vdW is close kin to rev-vdW-DF2, so their agreement shows little. RPBE has no dispersion, so it binds large fragments too weakly, to the slab and to each other. A star marks what is adsorbed. Energies are electronic, with no zero-point energy unless they say so. PET-MAD ran with D3 dispersion. The slab is Mo32Si80, with its lowest 64 atoms held, in a cell of 1.65 nm² by 27.5 Å, with a dipole correction. Its k-mesh is 2×2 shifted for structures and 2×2 shifted for energies, which are extrapolated from a Gaussian smearing of 0.2 eV. Each energy had a search for lower electronic states. rev-vdW-DF2's also tested for a magnet, and the other methods have spin only where it found one. In a bond or a structure the slab's atoms are marked (s) and the layer's (l), and z is from the slab's highest atom under the layer alone. Atoms count as bonded within 1.22 times the sum of their covalent radii plus 0.1 Å, and hollows of different stacking aren't told apart. Wavenumbers are with the slab held still, so by the reduced mass the stretch of a bond to one of its atoms is too low, by up to about half where that atom is much the lighter. The layer is held still too, so the stretch of a heavy atom's bond to one of its light atoms can be several times too low. The layer's copies are spectators, and whatever the equation names is added to them. Every structure has that same count, which stay whole on the slab but are arranged anew, and its energy is taken against the layer alone, as its own search arranged it, which needn't be the lowest way. What is added can squeeze the spectators into the rest of a small cell, which can cost more than on a wide face at this coverage. Only a metal atom that is added, bare or in a complex, may bond to spectators, and not if one of its ligands is their like. Any other bond to one counts as another species, and so as another step. Whether such a layer would form, or last at a process's temperature, isn't tested here. Each reactant and product is at its lowest found, in a cell of its own with the whole layer. But SiCl4* was sought by landing the free molecule, so a lower form may lie behind a barrier. A path may pass through such a form, and the values still count from the given one.", "the_layer_alone_in_rev-vdW-DF2": {"copies_by_their_bonds": {"C to 1 Si": 6}}, "search": "The learned potential PET-MAD began 18 scans and 40 guesses with the bonds half made, tried tops in 32 further arrangements of the spectators, and refined the lowest. DFT tried 1 of its lowest paths, and a lower one may exist. Moves between sites, of the spectators too, are taken to be faster than the step.", "known_errors": ["Against 15 barriers of small molecules on Ru, Rh, Ir and NiAl, derived from measurements (three are those of functionals that match molecular beams, one of them RPBE), the mean absolute error was 0.41 eV (46% of the mean size) in rev-vdW-DF2, 0.50 (55%) in r²SCAN+rVV10, 0.35 (39%) in optB88-vdW and 0.16 (18%) in RPBE. On average rev-vdW-DF2 put the 7 from the gas 0.56 eV (77%) too low, the 5 splittings on the surface 0.29 eV (31%) too low and the 3 recombinations 0.28 eV (22%) too high. In rev-vdW-DF2, 29 differences between them of over 0.2 eV (0.87 on average) were 58% off, and 86% had the right sign. So rev-vdW-DF2 missed our pass mark (0.2 eV and 25%, with differences under 50% off and 85% right in sign). RPBE met it. Trends between faces are barely tested. No measured case had a halogen, a precursor or a large ligand, or was on Mo or a silicide.", "That check is of clean faces. Among spectators only two values were checked, water's binding among O on Ru and CO's barrier to burning among O on Rh (with 0.44 of a layer, against the measured 0.5), and the mean absolute error was 0.18 eV (20% of the mean size) in rev-vdW-DF2, 0.33 (37%) in r²SCAN+rVV10, 0.18 (21%) in optB88-vdW and 0.27 (30%) in RPBE. These are too few for a pass.", "A lower arrangement may exist. A fragment that is no step's reactant has seldom had such a start.", "Of 161 random states and tops on covered faces, a search twice as long from another seed found one lower by over 0.1 eV for 29 (18%), by 1.12 eV at most, and only a higher one for 25. It found one for 1 of the 2 that had none.", "In 14 random cases with no spin in the narrower cells, VASP's r²SCAN+rVV10 gave the saddles' heights over their two ends within 0.008 eV of this program's on average (1.0% of their mean size), and 0.04 eV at worst."], "outcome": "The top is a saddle that was converged on DFT's forces, with a negative curvature along its mode. DFT relaxations from its two sides gave the structures before and after it. Those could stop at 0.05 eV/Å, so either may be a shelf and no true minimum. The saddle's mode hardly changes the reacting Si–Cl distance, so it's mainly another motion, such as a turn, a slide or an approach to the slab.", "top_above_the_reactants_eV": {"covered": {"rev-vdW-DF2": 2.73, "r²SCAN+rVV10": 2.77, "optB88-vdW": 2.81, "RPBE": 4.3, "range": "1.57 eV, 50% of their mean size (0.08 eV without RPBE)"}, "clean": {"r²SCAN+rVV10": 0.95, "optB88-vdW": 0.87, "RPBE": 1.13}}, "top_above_the_free_molecule_eV": {"covered": {"rev-vdW-DF2": 2.36, "r²SCAN+rVV10": 2.37, "optB88-vdW": 2.29, "RPBE": 4.55, "range": "2.26 eV, 78% of their mean size (0.08 eV without RPBE)", "signs": "agree"}, "clean": {"r²SCAN+rVV10": 0.53, "optB88-vdW": 0.36, "RPBE": 1.36}}, "rise_of_the_top_from_the_clean_face_eV": {"r²SCAN+rVV10": 1.84, "optB88-vdW": 1.93, "RPBE": 3.19, "signs": "agree"}, "rates": {"about": "By transition-state theory, at kT/h over the highest in free energy of the top and the two sides, with no tunnelling, diffusion or count of equivalent paths. Where two fragments meet, a constant is per site, and is to be multiplied by both coverages. The adsorbate's atoms vibrate harmonically on a rigid slab, with imaginary modes and those under 50 cm⁻¹ raised to that, which understates the entropy of what is loosely bound. They leave out the layer's own vibrations and the entropy of its arrangements. The products apart have no energy here, so no rise to them is counted.", "°C": [200, 300, 400], "forward": {"rev-vdW-DF2_zero_point_change_to_the_top_eV": -0.02, "rev-vdW-DF2_prefactor_over_the_top_at_300_°C_per_s": "5.7e+11", "log10_rate_constant_per_s": {"rev-vdW-DF2": [-17.1, -12.1, -8.5], "r²SCAN+rVV10": [-17.5, -12.4, -8.8], "optB88-vdW": [-18.0, -12.8, -9.1], "RPBE": [-33.9, -25.9, -20.3], "range": [16.8, 13.8, 11.8], "range_without_RPBE": [0.9, 0.7, 0.6]}}, "from_the_gas": {"about": "Of an ideal gas that is trapped at every collision, and then either leaves or takes this step, on 15 sites a nm². It assumes a free way to where the path begins, which may be a ready hole in the layer, so the real chance may be orders of magnitude lower.", "collisions_per_site_and_s_at_10_Pa": [6200.0, 5600.0, 5200.0], "log10_chance_per_collision_if_the_way_in_is_free": {"rev-vdW-DF2": [-29.5, -24.9, -21.7], "r²SCAN+rVV10": [-29.6, -25.0, -21.8], "optB88-vdW": [-28.8, -24.3, -21.2], "RPBE": [-52.8, -44.2, -38.1], "range": [24.0, 19.9, 16.9], "range_without_RPBE": [0.8, 0.7, 0.6]}}}, "in_rev-vdW-DF2": {"apart": {"SiCl4*": "it lies clear of the slab", "Cl*": "Cl to 1 Si"}, "along_the_path": {"before": {"eV_against_the_top_on_the_structures_mesh": -0.95, "parting_Si2–Cl5_Å": 2.04, "bonded": "it lies clear of the slab"}, "top": {"eV_against_the_top_on_the_structures_mesh": 0.0, "parting_Si2–Cl5_Å": 2.1, "bonded": "Si to 1 Si"}, "after": {"eV_against_the_top_on_the_structures_mesh": -1.22, "parting_Si2–Cl5_Å": 3.14, "bonded": "Si to 1 Si; Cl to 1 Si"}}, "at_the_top": {"bonds_to_the_slab_Å": {"Si2–Si(s)": [2.85]}, "own_bonds_Å": {"Cl1–Si2": 2.09, "Si2–Cl3": 2.11, "Si2–Cl4": 2.08, "Si2–Cl5": 2.1}, "bader_charge_e": -0.37, "bader_charges_e": {"Cl1": -0.73, "Si2": 2.55, "Cl3": -0.73, "Cl4": -0.73, "Cl5": -0.72}, "work_function_eV": {"the_layer_alone": 4.54, "with_it": 4.72}, "wavenumbers_cm-1": "97i 36 44 66 92 107 130 132 156 215 227 335 429 522 531", "to_the_nearest_spectators_Å": ["Cl1–H(l) 2.44", "Cl1–H(l) 2.61", "Cl1–H(l) 2.65"], "structure_Å": "Cl1 0.00 0.00 2.33; Si2 2.03 0.04 2.83; Cl3 1.74 -0.14 4.91; Cl4 2.80 1.97 2.80; Cl5 3.43 -1.53 2.71; Si(s) 2.40 -0.09 0.01; H(l) -2.33 -0.18 3.02; H(l) -1.59 -2.05 2.05; H(l) 0.18 2.65 2.34"}}, "notes": ["Some of the clean face's values are from a cell of another width.", "In RPBE the reactant lies above the free molecule at this structure, so barriers and rates from that state mean little there."], "run_times": ["a search for a fragment's layers with the learned potential PET-MAD (212 atoms): 7,600 s on 16 vCPUs (AMD EPYC).", "anneals by molecular dynamics, and relaxations with a learned potential, and not DFT (172 atoms): 122 s on one shared H100.", "relaxations with a learned potential, and not DFT (172 atoms): 3 s on one shared H100.", "rev-vdW-DF2 relaxation of a slab in our DFT code, 5 runs (172 atoms): 415 to 617 s each on 16 vCPUs (AMD EPYC).", "rev-vdW-DF2 single point on a slab in our DFT code, with a search for lower electronic states, 3 runs (172 to 177 atoms): 104 to 389 s each on 16 vCPUs (AMD EPYC, Intel Xeon).", "a search for a fragment's poses with the learned potential PET-MAD (117 atoms): 539 s on 16 vCPUs (Intel Xeon).", "a search for a step's saddles with the learned potential PET-MAD, 2 runs (117 to 177 atoms): 1,389 to 4,090 s each on 16 vCPUs (AMD EPYC, Intel Xeon).", "a search for a fragment's poses among spectators with the learned potential PET-MAD (177 atoms): 1,161 s on 16 vCPUs (AMD EPYC).", "rev-vdW-DF2 search for a saddle and its ends in our DFT code, with the learned potential PET-MAD choosing the steps (177 atoms): 1,388 s on 16 vCPUs (AMD EPYC).", "r²SCAN+rVV10 single point on a slab in our DFT code, with a search for lower electronic states, 2 runs (172 to 177 atoms): 201 to 226 s each on 16 vCPUs (AMD EPYC, Intel Xeon).", "optB88-vdW single point on a slab in our DFT code, with a search for lower electronic states, 2 runs (172 to 177 atoms): 48 to 65 s each on 16 vCPUs (AMD EPYC).", "RPBE single point on a slab in our DFT code, with a search for lower electronic states, 2 runs (172 to 177 atoms): 33 to 59 s each on 16 vCPUs (AMD EPYC).", "rev-vdW-DF2 force constants of an adsorbate by finite differences in our DFT code (177 atoms): 646 s on 16 vCPUs (AMD EPYC)."]}